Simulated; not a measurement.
{"formula": "Ti2PdC", "space_group": "R3m", "property": "optical response and colour of a metal", "method": {"name": "r²SCAN", "program": "dft", "known_error": "In our tests on 21 metals, its reflectance near 633 nm missed the measured one by 4 percentage points in the median, but by 19 to 28 in copper, TiN and AuAl₂, and in an earlier test by 38 in VN."}, "notes": ["The spectrum is that of independent particles, without local fields or spin–orbit coupling. The free electrons' damping isn't calculated, but taken as 0.1 eV. The transitions between bands are smeared by 0.1 eV, and their lifetimes, which would smooth peaks and dips, are left out.", "A reflectance is a flat surface's at normal incidence, and the colour is that of its mirror reflection in daylight. They and ε are means over polarisations. The film is free-standing and has that mean ε, and the sunlight is AM1.5G. The sphere is far smaller than the wavelength, and a value for a range is a mean over photon energy. The dip is the lowest clear local minimum from 390 to 750 nm, and its place is only rough.", "These are the figures of the magnetic order that is given, and can change much with that order. The plasma energy and colour can be far off if the moments are false.", "The lowest plasmon is taken as the first energy at which ε₁ rises through zero with an ε₂ under 2, or under 5 if that zero is sharp. The strongest peak of energy loss can lie far higher. Over 8 eV ε₁ often grazes zero, so the plasmon can be many eV wide, and another zero could have counted. Its energy hasn't been tested against measurement."], "caution": "The crystal's structure or ground state is in some doubt; see the notes after the results.", "values": {"unscreened_plasma_energy_of_free_electrons_eV": 3.57, "least_unscreened_plasma_energy_over_polarisations_eV": 2.78, "polarisation_of_plasmon_and_onset": "across c", "lowest_plasmon_eV": 10.96, "interband_onset_eV": null, "reflectance_percent": {"450 nm": 42, "550 nm": 42, "633 nm": 49, "650 nm": 49}, "permittivity_at_633_nm": {"ε1": 1.8, "ε2": 18}, "dip_in_reflectance": {"wavelength_nm": 460, "reflectance_percent": 41}, "interband_ε2": {"0.5 eV": 71, "0.75 eV": 49, "1 eV": 36, "1.25 eV": 19, "1.5 eV": 15, "2 eV": 17, "3 eV": 15, "5 eV": 12}, "colour_CIELAB": {"L*": 72, "a*": 5, "b*": 2, "C*": 5}, "sunlight_absorbed_by_an_opaque_piece_percent": 47, "daylight_through_a_10_nm_film_percent": 32, "width_of_hyperbolic_range_eV": 0.0, "absorption_of_a_small_sphere_in_water_um2_per_um3": {"400 to 700 nm": 13, "700 to 1350 nm": 7.0}, "mean_interband_ε2_from_800_to_2500_nm": 35}, "structure": {"cell": {"a": 3.027, "c": 19.86}, "sites": [["Ti", "3a", 0, 0, 0], ["Ti", "3a", 0, 0, 0.2149], ["Pd", "3a", 0, 0, 0.4409], ["C", "3a", 0, 0, 0.608]], "relaxed_in": "r²SCAN", "starting_structure": "a calculated one from the Alexandria database"}, "ground_state": {"method": "r²SCAN", "program": "dft", "energy_above_hull_meV_per_atom": 66, "magnetic_order": "ferromagnetic", "kind_of_order_is_decided_in_this_method": false}, "notes_on_the_results": {"notes": ["The free electrons' plasma energy is 3.57 eV (3.9 across c and 2.8 along c). The plasmon is given for light polarised across c, where the crystal conducts best. That polarisation's ε₁ first rises through zero at 1.39 eV, but with an ε₂ of 16 that is too damped to count as a plasmon. The lowest zero that is sharp, or has little loss, is the plasmon at 10.96 eV.", "Up to 8 eV, the mean ε₂ of the transitions between bands has a local peak of 20 at 3.4 eV. For light polarised across c, the ε₂ of the transitions between bands is already over 1 at 0.3 eV, the lowest energy that is looked at, so no onset is given. A clear window, in which it stays under 1 just above the plasmon, is looked for only where the plasmon lies under 5 eV.", "At 633 nm, by axis, ε is 0.93 + 21i across c and 3.5 + 12i along c. Depending on the polarisation, it reflects 54% across c and 40% along c, a contrast of 13 points by the unrounded values.", "The absorption of a small sphere of it in water has no strong, clear peak between 0.5 and 5 eV, but rises to 43 μm² per μm³ by 5 eV. The sphere's plasmon needs ε₁ near −3.5 and a small ε₂.", "From 3.40 eV to 5.07 eV, ε₁ is negative for one polarisation and positive for another, and that is the widest of several such stretches. But to count as hyperbolic it has to be larger in size than ε₂ in both, and no such range is 0.05 eV wide. Within that stretch it comes nearest at 3.80 eV, where ε is −3.2 + 12i across c and 3.1 + 11i along c.", "The remaining notes are on the crystal's structure and ground state.", "The magnetic order is undecided, since the lowest states are too close to rank with confidence. DFT often gives a metal weak moments that the real one lacks, so this one's may not be real."]}, "run_times": {"this_property": ["r²SCAN single point with independent-particle optics (4 atoms, 4,624 k-points, 2,312-point k-mesh for the optics, 57 bands, k·p interpolation between the k-points, spin-polarised): 67 s on 16 vCPUs (Intel Xeon)."]}}